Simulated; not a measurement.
{"formula": "Sn2B2O5", "space_group": "P1", "property": "relaxed structure and formation energy", "method": {"name": "r²SCAN", "program": "dft", "known_error": "On oxides and halides in our tests, it missed measured formation enthalpies by 0.07 eV per atom and volumes by 1% on average. Its competing phases and elements may have used one too. Put on one zero, their energies agreed within 0.13 meV per atom in nine of ten, but about one magnetic run in fifty ended in another state."}, "notes": ["A learned potential took the relaxation's first steps, and DFT finished it. No distortion of lower symmetry was looked for, except any that an order of spins or orbitals brings, so the crystal may be unstable against one.", "The values with spin–orbit coupling rest on a further run, with no atom moved. All the others leave it out.", "The hull is built from a list of measured and predicted phases of these elements, in the same method. Most of those were relaxed by a learned potential and then loosely by DFT, which in a few left the potential's cell as it was.", "A label such as Sn1 counts that element's sites, in the structure's order.", "Our list of phases has no other structure of this formula, so none was compared.", "The gap in r²SCAN is typically 20 to 30% too narrow, by our tests."], "values": {"formation_energy_eV_per_atom": -2.029, "energy_above_hull_meV_per_atom": 31, "cohesive_energy_eV_per_atom": 5.71, "band_gap_eV": 2.62, "gap_is_direct": false, "least_direct_gap_eV": 2.64, "density_g_per_cm3": 4.81, "volume_Å3_per_atom": 13.02, "magnetic_order": "none", "formation_energy_with_spin_orbit_eV_per_atom": -2.023, "band_gap_with_spin_orbit_eV": 2.6, "least_direct_gap_with_spin_orbit_eV": 2.62, "dimensions_of_bonding": 3, "is_polar": true, "nearest_neighbours_Å": {"B–O": 1.37, "Sn–O": 2.12}, "neighbours": {"Sn1": "4 O (3 at 2.12 to 2.18 and 1 at 2.64 Å) [SnO₃ trigonal pyramid; 1 more O at 3.04 Å]", "Sn2": "4 O at 2.14 to 2.44 Å [SnO₄, all to one side, with angles of 71 to 139°]", "Sn3": "6 O (3 at 2.19 to 2.31, 1 at 2.63 and 2 at 2.95 to 3.01 Å) [1 more O at 3.21 Å]", "Sn4": "6 O (4 at 2.18 to 2.38 and 2 at 2.72 to 2.84 Å)", "Sn5": "5 O (3 at 2.15 to 2.29 and 2 at 2.88 to 2.92 Å) [distorted SnO₃ trigonal pyramid; 3 more O at 3.20 to 3.22 Å]", "Sn6": "5 O (3 at 2.12 to 2.25 and 2 at 2.66 to 2.91 Å) [1 more O at 3.32 Å]", "B1 and B4": "3 O at 1.37 to 1.39 Å", "B2, B3, B5 and B6": "4 O at 1.46 to 1.51 Å", "O1 and O13": "1 B at 1.47 Å and 2 Sn at 2.12 to 2.18 Å", "O2": "1 B at 1.47 Å and 3 Sn (1 at 2.14, 1 at 2.18 and 1 at 2.92 Å)", "O3": "2 B at 1.38 and 1.49 Å (124° apart) and 2 Sn at 2.63 and 2.88 Å", "O4, O8 and O10": "2 B at 1.37 to 1.48 Å (120 to 125° apart) and 1 Sn at 2.72 to 2.91 Å", "O5, O6, O7 and O11": "2 B at 1.46 to 1.51 Å (115 to 129° apart) and 1 Sn at 2.19 to 2.38 Å", "O9": "1 B at 1.37 Å and 3 Sn (1 at 2.15, 1 at 2.66 and 1 at 2.95 Å)", "O12": "1 B at 1.48 Å and 3 Sn (1 at 2.22, 1 at 2.29 and 1 at 2.35 Å)", "O14": "4 Sn at 2.17 to 2.44 Å", "O15": "1 B at 1.37 Å and 3 Sn (1 at 2.30, 1 at 2.37 and 1 at 2.64 Å)"}, "shortest_distances_of_other_pairs_Å": {"Sn–B": 2.93, "Sn–Sn": 3.4}, "lowest_mixture_of_other_formulas": [{"formula": "Sn3B4O9", "space_group": "P2_1/c", "share_of_atoms": 0.889, "formation_energy_eV_per_atom": -2.142, "structure_is_from": "OQMD"}, {"formula": "SnO2", "space_group": "P4_2/mnm", "share_of_atoms": 0.083, "formation_energy_eV_per_atom": -1.869, "structure_is_from": "the Materials Project"}, {"formula": "Sn", "share_of_atoms": 0.028}], "energy_above_that_mixture_meV_per_atom": 31}, "structure": {"cell": {"a": 6.851, "b": 7.158, "c": 7.808, "alpha": 76.76, "beta": 77.17, "gamma": 72.99}, "sites": [["Sn", "1a", 0, 0, 0], ["Sn", "1a", 0.003, 0.0504, 0.5154], ["Sn", "1a", 0.1807, 0.5266, 0.3263], ["Sn", "1a", 0.5665, 0.9472, 0.8605], ["Sn", "1a", 0.6698, 0.468, 0.648], ["Sn", "1a", 0.7456, 0.4684, 0.179], ["B", "1a", 0.0379, 0.6313, 0.7962], ["B", "1a", 0.1864, 0.2974, 0.6969], ["B", "1a", 0.1968, 0.3375, 1.0013], ["B", "1a", 0.4974, 0.8446, 0.3984], ["B", "1a", 0.5226, 0.1455, 0.1619], ["B", "1a", 0.533, 0.1466, 0.4837], ["O", "1a", 0.0143, 0.259, 0.0804], ["O", "1a", 0.0453, 0.1679, 0.7296], ["O", "1a", 0.0676, 0.5101, 0.6732], ["O", "1a", 0.1181, 0.5547, 0.9507], ["O", "1a", 0.3061, 0.2517, 0.8409], ["O", "1a", 0.3227, 0.2792, 0.521], ["O", "1a", 0.3335, 0.3052, 0.1322], ["O", "1a", 0.4745, 0.9525, 0.2322], ["O", "1a", 0.5006, 0.6479, 0.4407], ["O", "1a", 0.5268, 0.9387, 0.5238], ["O", "1a", 0.6173, 0.2021, 0.2935], ["O", "1a", 0.6654, 0.1646, 0.6024], ["O", "1a", 0.6719, 0.1241, 0.9962], ["O", "1a", 0.903, 0.4072, 0.4052], ["O", "1a", 0.9259, 0.8256, 0.7657]], "relaxed_in": "r²SCAN", "before_relaxation": {"source": "a guess, made by putting other elements into another crystal's structure, and relaxing or resizing it with learned potentials", "space_group": "P1", "cell": {"a": 6.89, "b": 7.156, "c": 7.797, "alpha": 76.49, "beta": 77.13, "gamma": 73.23}, "sites": [["Sn", "1a", 0, 0, 0], ["Sn", "1a", 0.0058, 0.0505, 0.5102], ["Sn", "1a", 0.1914, 0.5236, 0.3237], ["Sn", "1a", 0.5734, 0.9441, 0.8575], ["Sn", "1a", 0.6866, 0.4653, 0.6491], ["Sn", "1a", 0.7516, 0.4721, 0.1783], ["B", "1a", 0.0429, 0.6287, 0.7921], ["B", "1a", 0.1913, 0.2939, 0.6947], ["B", "1a", 0.1996, 0.3349, 0.9997], ["B", "1a", 0.509, 0.8426, 0.3966], ["B", "1a", 0.5257, 0.1465, 0.1593], ["B", "1a", 0.5387, 0.1469, 0.4813], ["O", "1a", 0.0173, 0.2576, 0.0806], ["O", "1a", 0.0462, 0.168, 0.7271], ["O", "1a", 0.076, 0.5075, 0.6684], ["O", "1a", 0.1228, 0.5525, 0.9465], ["O", "1a", 0.3077, 0.2465, 0.8407], ["O", "1a", 0.3279, 0.2742, 0.5196], ["O", "1a", 0.3364, 0.3041, 0.1302], ["O", "1a", 0.4792, 0.9524, 0.2313], ["O", "1a", 0.5175, 0.6446, 0.438], ["O", "1a", 0.5376, 0.937, 0.5214], ["O", "1a", 0.6195, 0.2053, 0.2904], ["O", "1a", 0.67, 0.1664, 0.5996], ["O", "1a", 0.6744, 0.1259, 0.9932], ["O", "1a", 0.9145, 0.4058, 0.4028], ["O", "1a", 0.9278, 0.821, 0.7614]]}}, "notes_on_the_results": {"notes": ["Through its 4 to 6 O, each Sn shares a face with 0 to 1 Sn, edges with 2 Sn and 0 to 2 B, and corners with 1 to 3 Sn (Sn–O–Sn 83 to 123°) and 3 to 5 B. Through its 3 to 4 O, each B shares edges with 0 to 2 Sn, and corners with 2 to 7 Sn and 2 to 3 B (B–O–B 115 to 129°).", "The formation energy is relative to grey Sn, α-rhombohedral B and O₂ molecules.", "The relaxed crystal is itself among the listed phases, one built by analogy with a form of Pb₂B₂O₅.", "No moments survive from a start with parallel spins.", "The band gap is indirect, from a point near k = (0.17, −0.19, 0.43) to the zone-boundary point k = (0, 0.5, 0). The least direct gap lies at the zone-boundary point k = (0, 0.5, 0). Here k is in the reciprocal axes of the conventional cell."]}, "run_times": {"relaxation_and_ground_state": ["The learned potential PET-MAD, first guess at the structure, which DFT may not use (27 atoms): 21 s on 4 vCPUs (AMD EPYC).", "r²SCAN single point, 2 runs (27 atoms): 14 s (36 k-points, spin-polarised) and 30 s (120 k-points) on 16 vCPUs (AMD EPYC).", "r²SCAN single point (27 atoms, 3×3×3 k-mesh): 33 s on 4 vCPUs (AMD EPYC).", "r²SCAN relaxation (27 atoms, 36 k-points, 8 steps): 31 s on 16 vCPUs (AMD EPYC).", "r²SCAN single point with band energies, 3 runs (27 atoms, 36 k-points): from 16 s (bands at 30 k-points) to 38 s (bands at 132 k-points) on 16 vCPUs (AMD EPYC), summing to 74 s.", "r²SCAN+SOC single point with band energies (27 atoms, 3×3×3 k-mesh, bands at 14 k-points): 42 s on 16 vCPUs (AMD EPYC).", "Together these used 55 vCPU-minutes."]}}